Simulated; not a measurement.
{"formula": "Fe3Pt4Zn", "space_group": "Pmmm", "property": "orbital make-up of the electronic states", "method": {"name": "r²SCAN, with Löwdin's projections of the states", "program": "our DFT code", "known_error": "In our tests on 61 crystals, our DFT code and VASP agreed within 0.05 eV on a centre and 1 point on a share nine times in ten, but another choice of orbitals often changes a share by 10 to 60% of itself, and typically moves a centre by 0.1 eV, or by 0.3 for an early metal's d and 0.7 for a metal's p."}, "notes": ["Our DFT code projects the states on free atoms' orbitals, made orthogonal by Löwdin's method, and our own script averages over energy, so counts and shares are approximate.", "A shell's centre is the mean energy of the middle 80% of its filled states, over all its element's atoms, and its marks are the means around their 10% and 90% points. Its count includes its share of the bonds, so a formally empty shell has one too.", "In our tests against measurement (in arXiv:1505.05245 and arXiv:2007.11150), r²SCAN put the d states of Zn and Cd 1.6 to 3.2 eV too high.", "Energies are from the Fermi level, and states are counted down to −12 eV, or −17 for Zn 3d. A shell may have gaps between its marks, so its centre is a mean and needn't be a level. Weight in a distant band can pull a mark far out, and the centre too.", "Densities of states are of both spins, and are converged to about 5%, except beside narrow peaks and in dips. Those at the Fermi level are averaged over about 0.1 eV, so beside a steep edge they take in its tail.", "The rest of the states lies in shells that aren't named, such as most elements' outer s, or in no orbital, as between the atoms. Most metals' empty p shells aren't projected on, so their neighbours' counts and shares take in part of that weight.", "These states are calculated without spin–orbit coupling, which would split Pt 5d.", "The remaining notes are on the crystal's structure and ground state.", "r²SCAN puts the magnetic metals Cr, Fe and Co too low in energy beside many of their compounds, so one that has been made can seem unstable, most of all where that element is among its competing phases.", "r²SCAN can give a metal moments that are too large, or that the real one lacks, and can choose the wrong order."], "caution": "The crystal's structure or ground state is in some doubt; see the notes after the results.", "values": {"filled_shells": {"Fe 3d": {"electrons_per_atom": 6.5, "centre_eV": -3.83, "lower_mark_eV": -5.9, "upper_mark_eV": -1.1}, "Pt 5d": {"electrons_per_atom": 9.1, "centre_eV": -3.92, "lower_mark_eV": -6.3, "upper_mark_eV": -1.8}, "Zn 3d": {"electrons_per_atom": 10.0, "centre_eV": -7.49, "lower_mark_eV": -7.8, "upper_mark_eV": -6.1}}, "states_at_the_fermi_level_per_eV_per_atom": 0.46, "mean_states_per_eV_per_atom_in_ranges_from_the_fermi_level": {"−1.5 to 0 eV": 0.51, "−0.3 to 0 eV": 0.57, "0 to 0.3 eV": 0.4, "0 to 1.5 eV": 0.99}, "shares_at_the_fermi_level_percent": {"Fe 3d": 56, "Pt 5d": 27, "the rest": 17}, "states_at_the_fermi_level_per_eV_per_atom_of_its_element": {"Fe 3d": 0.69, "Pt 5d": 0.25, "Zn 3d": 0.011}}, "structure": {"cell": {"a": 3.581, "b": 3.959, "c": 7.917}, "sites": [["Fe", "1a", 0, 0, 0], ["Fe", "2r", 0, 0.5, 0.25], ["Pt", "1f", 0.5, 0.5, 0], ["Pt", "1h", 0.5, 0.5, 0.5], ["Pt", "2s", 0.5, 0, 0.247], ["Zn", "1c", 0, 0, 0.5]], "relaxed_in": "r²SCAN", "starting_structure": "a calculated one from the Alexandria database"}, "ground_state": {"method": "r²SCAN", "program": "our DFT code", "energy_above_hull_meV_per_atom": 35, "magnetic_order": "antiferromagnetic"}, "notes_on_the_results": {"notes": ["Within 1.5 eV of the Fermi level the density of states, per eV and atom and averaged over about 0.1 eV, is highest (1.73) at +1.05 eV. It stays above half of that from +0.43 to +1.28 eV. Within 1.5 eV of the Fermi level it is lowest (0.38) at −1.05 eV.", "The remaining notes are on the crystal's structure and ground state.", "Against the structure on which the magnetic orders were first compared, the lowest one's relaxation strains the crystal by up to 1.8% and shifts atoms by up to 0.05 Å."]}, "run_times": {"this_property": ["Our DFT code, r²SCAN single point with density of states (16 atoms, 225 k-points, 1,377-point k-mesh for the density of states, spin-polarised): 68 s on 16 vCPUs (AMD EPYC)."]}}